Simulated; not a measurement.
{"formula": "Cu2SnS3", "space_group": "Cc", "property": "the optical frequencies, with the atoms that move in each", "method": {"name": "lattice dynamics at Γ, starting from the crystal as relaxed in r²SCANh", "program": "our DFT code", "as_run": ["Our DFT code calculated the vibrations at Γ by perturbation theory in r²SCANh, for the relaxed crystal. The force constants come from a coarser k-mesh than usual, on which soft polar vibrations come out too soft."], "in_general": "The harmonic frequencies at the zone centre of the primitive cell are calculated in the ground state's own method and magnetic order, for a metal or an insulator. They leave out the longitudinal shift, anharmonicity and the rest of the zone, so they can't show that a crystal is stable. Against 15 or more crystals' measurements, r²SCAN's and HSE06's highest frequency was typically 2 or 3% off, more if soft. Our DFT code gives the force constants, or VASP the forces on displaced atoms, from which our own scripts take them. The scripts impose the crystal's symmetry and the acoustic sum rule, and find the modes."}, "caution": "Some of these results are doubtful; see the notes after them.", "values": {"lowest_optical_vibration_at_Γ_in_cm⁻¹": null, "highest_vibration_at_Γ_without_the_longitudinal_shift_in_cm⁻¹": null}, "structure": {"cell": {"a": 6.639, "b": 11.503, "c": 6.658, "beta": 109.56}, "sites": [["Cu", "4a", 0, 0.0822, 0], ["Cu", "4a", 0.0105, 0.2483, 0.4993], ["Sn", "4a", 0.0227, 0.4074, 0.0172], ["S", "4a", 0.3745, 0.0881, 0.1205], ["S", "4a", 0.3776, 0.2586, 0.6341], ["S", "4a", 0.4039, 0.4153, 0.1339]], "relaxed_in": "r²SCANh", "starting_structure": "a measured one from the Crystallography Open Database"}, "notes_on_the_results": {"notes": ["Our DFT code calculated the vibrations at Γ by perturbation theory in r²SCANh, for the relaxed crystal. The force constants come from a coarser k-mesh than usual, on which soft polar vibrations come out too soft.", "This tool's values are printed only as calculated, and are too unsure to count as results. It has a soft vibration that may be polar, which may need a finer k-mesh than is used for a cell of this size.", "Optical vibrations at Γ in cm⁻¹, each with the element that has the largest share of its kinetic energy: 57 (57% Cu), 59 (57% Cu), 65 (78% Cu), 73 (64% Cu), 77 (54% Cu), 79 (72% Cu), 86 (64% Cu), 89 (69% Cu), 94 (52% Cu), 95 (57% Cu), 124 (64% Cu), 132 (50% Cu), 141 (80% Cu), 143 (85% Cu), 147 (64% Cu), 222 (84% S), 223 (82% S), 234 (74% S), 246 (78% S), 251 (80% S), 269 (82% S), 273 (92% S), 274 (96% S), 278 (87% S), 290 (90% S), 294 (92% S), 307 (91% S), 308 (88% S), 313 (97% S), 350 (89% S), 350 (88% S), 368 (80% S), 370 (80% S).", "Each element's frequency in cm⁻¹, if one of its atoms moved in every primitive cell, all in step, with the other atoms held, as a root mean square over sites and directions: Cu 123, Sn 169 and S 274. The root mean square of all the frequencies at Γ, with the three acoustic ones as zero, is 218 cm⁻¹."]}, "run_times": {"this_calculation": ["Our DFT code, r²SCANh DFPT Γ-point phonons with their ground state (12 atoms, 3×3×3 k-mesh): 28 min on 16 vCPUs (AMD EPYC)."]}}